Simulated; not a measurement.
{"formula": "BeTe", "space_group": "F-43m", "property": "the elastic constants, and the bulk, shear and Young's moduli", "method": {"name": "small strains, starting from the crystal as relaxed in LAK", "program": "VASP 6.6.1", "run_in": "LAK", "as_run": ["VASP strained the relaxed crystal, in LAK."], "in_general": "The cell is strained slightly along each independent direction, its atoms are relaxed, and the elastic constants are read from the stresses, in the ground state's own method and magnetic order. The moduli are Hill's means for a dense polycrystal at 0 K. They say how a perfect crystal gives at first, and nothing of when it yields or breaks. Our DFT code, VASP or ABINIT gives the forces and stresses, and our own scripts fit the constants to them. Outside our DFT code they also relax the atoms, and they correct VASP's stress for its cutoff."}, "notes": ["VASP strained the relaxed crystal, in LAK."], "structure": {"cell": {"a": 5.722}, "sites": [["Be", "4a", 0, 0, 0], ["Te", "4c", 0.25, 0.25, 0.25]], "relaxed_in": "LAK", "starting_structure": "a calculated one from the Materials Project"}, "values": {"bulk_modulus_in_GPa": 57, "shear_modulus_in_GPa": 44, "Young's_modulus_in_GPa": 105}, "notes_on_the_results": {"notes": ["Elastic constants in GPa (atoms relaxed under strains of about 1%): C₁₁ = 101, C₁₂ = 34.6, C₄₄ = 53.0.", "A polycrystal, by Hill's mean: bulk modulus 56.7 GPa, shear modulus 43.9 GPa, Young's modulus 105 GPa, Poisson's ratio 0.19."]}, "run_times": {"this_calculation": ["The learned potential PET-OMat, finite-difference Hessian to precondition DFT's relaxation, 2 runs (2 atoms): 7 s each on 4 vCPUs (AMD EPYC).", "VASP, LAK relaxation in a fixed cell for the elastic constants, 2 runs (2 atoms, 7×7×7 k-mesh, 3 steps): 51 to 53 s each on 4 vCPUs (AMD EPYC).", "Together these used 7.9 vCPU-minutes."]}}